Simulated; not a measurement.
{"formula": "C9H12O3S", "space_group": "P2_1", "property": "band gap under pressure", "method": {"name": "r²SCAN+rVV10, from cells of slightly less and more volume with the shape and atoms relaxed, at 0 K", "program": "dft", "known_error": "In our tests of r²SCAN on nine mostly stiff crystals without moments, the gap's dE/d ln V was on average 1.0 eV from the measured one and its dE/dP 7 meV per GPa, though a soft crystal's error per GPa can be many times that."}, "notes": ["Its molecules, chains or layers are only weakly bound to one another, so the modulus, and any slope per GPa, is rough.", "The remaining notes are on the crystal's structure and ground state.", "In a crystal of molecules, the gap in r²SCAN+rVV10 was typically 35 to 45% narrower than by G₀W₀ in our tests."], "caution": "Some of these results are doubtful; see the notes after them.", "structure": {"cell": {"a": 7.532, "b": 5.346, "c": 11.375, "beta": 91.19}, "sites": [["C", "2a", 0.0237, -0.006, 0.1464], ["C", "2a", 0.0309, 0.122, 0.7144], ["C", "2a", 0.0504, 0.5, 0.3833], ["C", "2a", 0.0569, 0.8342, 0.2527], ["C", "2a", 0.174, 0.4867, 0.8861], ["C", "2a", 0.2005, 0.6182, 0.4248], ["C", "2a", 0.3175, 0.5441, 0.526], ["C", "2a", 0.4519, 0.6882, 0.8722], ["C", "2a", 0.4711, 0.4051, 0.1936], ["H", "2a", 0.0023, 0.329, 0.4224], ["H", "2a", 0.0582, 0.1892, 0.1655], ["H", "2a", 0.1477, 0.0521, 0.7606], ["H", "2a", 0.1509, 0.0481, 0.003], ["H", "2a", 0.2824, 0.3559, 0.5546], ["H", "2a", 0.3025, 0.6685, 0.6016], ["H", "2a", 0.3329, 0.4327, 0.1658], ["H", "2a", 0.4577, 0.546, 0.5031], ["H", "2a", 0.4564, 0.717, 0.967], ["H", "2a", 0.4572, 0.0773, 0.8255], ["H", "2a", 0.475, 0.3727, 0.2883], ["H", "2a", 0.4823, 0.0117, 0.1475], ["O", "2a", 0.124, 0.9025, 0.0519], ["O", "2a", 0.2417, 0.3287, 0.9496], ["O", "2a", 0.2648, 0.6686, 0.8363], ["S", "2a", 0.24, 0.8836, 0.3435]], "relaxed_in": "r²SCAN+rVV10", "starting_structure": "a measured one from the Crystallography Open Database"}, "values": {"gap_slope_with_pressure_meV_per_GPa": -106, "gap_slope_with_log_volume_eV": 1.39, "least_direct_gap_slope_with_log_volume_eV": 0.88, "hydrostatic_bulk_modulus_GPa": 13.1}, "ground_state": {"method": "r²SCAN+rVV10", "program": "dft", "energy_above_hull_meV_per_atom": 171, "band_gap_eV": 3.86, "magnetic_order": "none"}, "notes_on_the_results": {"notes": ["With 2% less and more volume (steps of 0.02 in ln V), and the shape and atoms relaxed, the pressure changes by +0.28 and −0.24 GPa, which is a bulk modulus of 13.1 GPa. Each 1% of volume changes a by 0.25%, b by 0.40% and c by 0.35%, and the angles too.", "The r²SCAN+rVV10 gap changes by −29 meV when squeezed and by +27 meV when stretched, so dE/d ln V is 1.39 eV and dE/dP is −106.3 meV per GPa.", "The least direct gap changes by −19 meV when squeezed and by +16 meV when stretched, so its dE/d ln V is 0.88 eV and its dE/dP is −66.9 meV per GPa.", "A slope of under 1 eV in the volume is within the method's error, so even its sign is unsure."]}, "run_times": {"this_property": ["r²SCAN+rVV10 relaxation in a fixed cell, 9 runs (50 atoms, 105 k-points): from 15 s (1 step) to 2.9 min (11 steps) on 16 vCPUs, summing to 14 min.", "r²SCAN+rVV10 single point with band energies, 3 runs (50 atoms, 24 k-points, bands at 35 k-points): 16 to 31 s each on 16 vCPUs (Intel Xeon), summing to 68 s.", "Together these used 4.1 vCPU-hours."]}}